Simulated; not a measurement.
{"formula": "FePO4", "space_group": "Pbca", "property": "magnetic ground state among collinear orders", "method": {"name": "r²SCAN+U (U = 2.5 eV on Fe)", "program": "dft", "known_error": "On oxides and halides with a U in our tests, it told rightly whether a magnet has a net moment or is an antiferromagnet in 158 of 184, missed measured ordered moments by 0.3 μB on average, and gave an order to 10 of 11 that really have none. Its competing phases and elements may have used any of our builds. Put on one zero, their energies agreed within 0.13 meV per atom in nine of ten, but about one magnetic run in fifty ended in another state."}, "notes": ["The moments are spins alone, and a site's is that within a sphere whose radius is about 0.4 of its atom's shortest bond.", "A label such as O1 counts that element's sites, in the structure's order.", "A real form can lie above another if it is made at high pressure or temperature. DFT can also misrank two forms, as r²SCAN puts rutile above anatase, and hcp Co above bcc.", "In our tests on oxides, the gap in r²SCAN with a U missed measured ones by 0.5 eV on average, and was about as often too wide as too narrow."], "caution": "Some of these results are doubtful; see the notes after them.", "values": {"magnetic_order": "antiferromagnetic", "kind_of_order_is_decided_in_this_method": true, "net_moment_μB_per_formula_unit": 0.0, "site_moments_μB": {"Fe": [3.85, -3.85], "O1": [0.1, -0.1], "O2": [0.11, -0.11], "O3": [0.11, -0.11], "O4": [0.1, -0.1]}, "list_of_orders": [{"order": "the ground state's order (spins opposed in all of the Fe–Fe pairs at 4.55 Å, none at 4.76 Å and all at 4.81 Å)", "energy_meV_per_magnetic_atom": -16.6}, {"order": "spins opposed in all of the Fe–Fe pairs at 4.55 Å, none at 4.76 Å and none at 4.81 Å", "energy_meV_per_magnetic_atom": -16.2}, {"order": "spins opposed in none of the Fe–Fe pairs at 4.55 Å, all at 4.76 Å and all at 4.81 Å", "energy_meV_per_magnetic_atom": -15.6}, {"order": "spins opposed in half of the Fe–Fe pairs at 4.55 Å, half at 4.76 Å and half at 4.81 Å", "energy_meV_per_magnetic_atom": -15.2}, {"order": "parallel spins", "energy_meV_per_magnetic_atom": 0}]}, "structure": {"cell": {"a": 8.724, "b": 9.284, "c": 9.416}, "sites": [["Fe", "8c", 0.0688, 0.2126, 0.1015], ["P", "8c", 0.1179, 0.6166, 0.6774], ["O", "8c", 0.0202, 0.1578, 0.9161], ["O", "8c", 0.1029, 0.6954, 0.8199], ["O", "8c", 0.1178, 0.0463, 0.204], ["O", "8c", 0.2325, 0.1586, 0.6033]], "relaxed_in": "r²SCAN+U (U = 2.5 eV on Fe)", "starting_structure": "a measured one from the Crystallography Open Database"}, "ground_state": {"method": "r²SCAN+U", "program": "dft", "energy_above_hull_meV_per_atom": 30}, "notes_on_the_results": {"notes": ["By their coarse meshes of k-points, the list's energies can be several meV off.", "The crystal lies 30 meV per atom above another structure of this formula, one from the Materials Project in space group P-1.", "Another structure of this formula, a measured one (COD 1518115) in space group P3_121, lies 13 meV per atom below the crystal.", "Spins are opposed in all of the Fe–Fe pairs at 4.55 Å and in none at 4.76 Å. The spins form alternating (001) layers, 1.9 to 2.8 Å apart.", "This is the lowest state found from 33 collinear starts. The list's distances and energies, per Fe, are from rougher runs with fewer k-points, on the structure relaxed from parallel spins. With the full k-points, and relaxed only where that promised a gain, this state lies 16.6 meV per Fe below parallel spins. Relaxing this order promised next to no gain, so its structure is the one to which the parallel start relaxed. The list leaves out further states, from −14.2 up."]}}